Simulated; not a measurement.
{"property": "core-level binding energies and their shifts (XPS)", "surface": "α-cristobalite SiO₂(101) with 4.9 OCH₃ per nm²", "species": "H2O (water), after a reaction on the surface. It is split into CH4O (with CH3 from the slab, with no bond to the surface) and H (bonded to the surface's O). Within the adsorbate 1 O–H bond opened. Within the slab 1 C–O bond opened.", "structure_from": "r²SCAN+rVV10 in our DFT code relaxed it, after a search with a learned potential. That search was for the whole adsorbate and met this product on the way, so other products may lie lower, and the barrier to it wasn't calculated. In that functional it lies at -0.69 eV from the clean slab and the free adsorbate.", "series": ["Core levels of the products of the adsorption of the hydrides of C, N, O and F on α-cristobalite SiO₂(101) with 4.9 OCH₃ per nm², changing the element", "Core levels of the products of the adsorption of water and the alcohols, ROH, on α-cristobalite SiO₂(101) with 4.9 OCH₃ per nm², changing the group R", "Core levels of the products of the adsorption of OHx on α-cristobalite SiO₂(101) with 4.9 OCH₃ per nm², changing the number of H", "Core levels of the products of the adsorption of oxidants on α-cristobalite SiO₂(101) with 4.9 OCH₃ per nm², changing the oxidant", "Core levels of the products of the adsorption of H2O on α-cristobalite SiO₂(101), changing how the surface is ended"], "slab": "The slab was cut from the bulk crystal, with two sheets of tetrahedra. Its lowest layers are held at the bulk's places, and their cut bonds are capped with H. Its top was annealed with the learned potential PET-MAD-S 1.6, and r²SCAN+rVV10 then chose among several forms. Here its cell has 65 O, 32 Si, 34 H and 8 C in all, on 1.63 nm², which makes 0.61 of the added species per nm².", "definition": "A binding energy is the energy that takes one electron out of that atom's core shell, with the other electrons relaxed and the nuclei held, as in the main line of an X-ray photoelectron spectrum (XPS). It counts from the clean face's vacuum level, with the substrate's own lines held where they are on the clean face, as spectra are aligned in practice. A measured spectrum counts from the sample's Fermi level, and so lies several eV lower, so it's the distances between the lines here, the substrate's included, that compare with one. A shift is this line less the other, so that a positive one is a higher binding energy. Its initial-state part is the change in the depth of the shell's Kohn–Sham level without a hole, and its final-state part is the rest, which is negative where the hole is better screened. Satellites, multiplets and vibrations are left out.", "method": "Plane-wave PAW DFT in VASP 6.6.1, in r²SCAN, HSE06 and PBEsol, all on that one structure, with a cutoff of 450 eV, real-space projectors, Gaussian smearing of 0.05 eV, the Γ point, and the Coulomb kernel cut off across the vacuum. The PAW files are O, Si_GW, H and C. Each energy is the difference of two self-consistent total energies, with and without the hole (ΔSCF). The hole is spherical and has no spin, and the rest of the core is frozen. The runs have no spin. The electron leaves the slab. Our own classical correction turns the thin slab, with a hole in every cell, into a thick solid with one hole. It treats the hole as a charge in a layered dielectric (after Komsa and Pasquarello, Phys. Rev. Lett. 110, 095505, 2013), whose permittivity is the slab's own answer to a field in r²SCAN. With a hole the bands' fillings are held, with few or no empty bands, so VASP's warnings of too few bands and of their order are expected. The energy is minimised until a step gains under 3 meV, or for at most 16 steps (twice, if those still gain over 30), in PBEsol from the ground state's orbitals, and then in each other functional from the last one's. That aims at the state which grows out of the ground state, though where the hole pulls an empty level down, electrons can drift into it. Charges are Bader's, from critic2, and count the hole's own. They're only a rough guide to a shift, since a hole makes its atom's basin swell, and the border between two atoms of one element moves easily. So a species' gain of Bader electrons overstates what the hole draws from the slab, most of all where its atom is bonded to the surface. A bond here is a distance within about 0.4 Å of the sum of two covalent radii.", "scale": "The calculation gives only differences, so each functional is made to match one measured line of each element, which no shift depends on: O 1s at 539.9 eV in H2O gas (as given by Ozaki et al., 2016); C 1s at 290.84 eV in CH4 gas (as given by Wang and Chong, 2025); Si 2p3/2 at 107.1 eV in SiH4 gas (our estimate from the 107.3 eV that Ozaki et al., 2016 give for Si 2p, which we take for the doublet's centre).", "known_errors": "Our lab check was on OH, water and small molecules on oxides, half of them on TiO₂. r²SCAN missed 14 measured shifts between two lines of one element in one sample by 0.30 eV on average, or 11% of their mean size (HSE06 by 0.31 eV and PBEsol by 0.29 eV), and by 1.1 at most, and had the right sign in 14 of the 14 of 0.2 eV or more. It missed 4 distances between lines of unlike elements by 0.34 eV on average, or 0.16% (HSE06 by 0.26 eV and PBEsol by 0.53 eV), and by 0.5 at most. That met our own marks. It had no case like this one, with such a species on this sort of substrate, so these values' errors may be larger. On the molecules by which we chose the PAW files, r²SCAN's shifts differed on average from those of all-electron PySCF, whose whole core relaxes, by 0.03 eV for O (2%; 8 molecules; 0.05 eV in the final-state part alone), 0.05 eV for C (1%; 10 molecules; 0.03 eV in the final-state part alone) and 0.18 eV for Si (7%; 6 molecules; 0.11 eV in the final-state part alone). In tests on a few insulators and semiconductors, a line moved by 0.03 eV on average and 0.16 at most with the holes twice as far apart, at the same coverage (21 holes, in PBEsol); by 0.03 eV on average and 0.10 at most with a thicker slab (9 holes, in PBEsol); by 0.01 eV on average and 0.08 at most with a finer k-mesh (15 holes, in PBEsol); by 0.03 eV on average and 0.13 at most with a cutoff of 600 eV and exact projectors (9 holes, in r²SCAN). Between our thin slabs of one compound, the distance of the substrate's own lines from each other varies by up to about 0.4 eV (0.7 in SrTiO₃). No shift of a surface species from a free molecule was checked against measurements, and such a one also has the error of the face's vacuum level. The lines are for this coverage, and include the field of the species in the other cells. In three PBEsol tests outside metals, a quarter of the coverage moved a line by 0.14 to 0.37 eV, or 14 to 27% of the species' change to the vacuum level. A line also depends on its structure: bonds 0.02 Å shorter moved one molecule's Hf 4f by 0.22 eV.", "substrate": {"about": "Its own lines are of a hole on one atom near the clean slab's middle, which is only 5 Å under its outermost atoms, moved by their initial-state shifts to the mean of that element's atoms there.", "binding_energy_eV": {"Si 2p3/2": {"r²SCAN": 107.61, "HSE06": 107.63, "PBEsol": 107.39}, "O 1s": {"r²SCAN": 536.85, "HSE06": 536.8, "PBEsol": 536.86}}, "electronic_permittivity_in_the_slab's_middle_in_r²SCAN": 2.2, "change_of_the_vacuum_level_from_the_clean_face's_in_r²SCAN_eV": 0.09}, "lines": [{"line": "O 1s", "atom": "O1", "which_is": "O in OH, bonded to H, and to C of the surface", "atoms_like_it_with_itself": 1, "bond_lengths_ang": {"H": [0.97], "surface C": [1.43]}, "hydrogen_bonds": ["accepted from O, 1.72 Å from the H", "donated to O, 1.96 Å from the H"], "height_over_the_clean_face's_outermost_heavy_atom_ang": 0.2, "binding_energy_eV": {"r²SCAN": 537.7, "HSE06": 537.68, "PBEsol": 537.75}, "shifts": [{"from": "the substrate's own line", "eV": {"r²SCAN": 0.85, "HSE06": 0.88, "PBEsol": 0.88}, "initial-state_part_in_r²SCAN_eV": 0.27, "final-state_part_in_r²SCAN_eV": 0.58}, {"from": "free H2O's O bonded to 2 H", "eV": {"r²SCAN": -2.2, "HSE06": -2.22, "PBEsol": -2.15}, "initial-state_part_in_r²SCAN_eV": -0.14, "final-state_part_in_r²SCAN_eV": -2.06}], "in_r²SCAN": {"bader_charge_without_and_with_the_hole_e": [-1.19, -0.71], "species'_gain_of_bader_electrons_with_the_hole": 0.35, "correction_for_the_hole's_images_already_included_eV": 2.13}}, {"line": "C 1s", "atom": "C2", "which_is": "surface C bonded to 3 H, and to O of the species", "atoms_like_it_with_itself": 1, "bond_lengths_ang": {"H": [1.09, 1.09, 1.09], "species O": [1.43]}, "height_over_the_clean_face's_outermost_heavy_atom_ang": 0.7, "binding_energy_eV": {"r²SCAN": 291.26, "HSE06": 291.27, "PBEsol": 291.19}, "in_r²SCAN": {"bader_charge_without_and_with_the_hole_e": [0.51, -0.57], "correction_for_the_hole's_images_already_included_eV": 2.18}}, {"line": "O 1s", "atom": "O3", "which_is": "surface O bonded to H and Si", "atoms_like_it_with_itself": 1, "bond_lengths_ang": {"H": [0.99], "Si": [1.61]}, "hydrogen_bonds": ["donated to O, 1.72 Å from the H"], "height_over_the_clean_face's_outermost_heavy_atom_ang": -1.2, "binding_energy_eV": {"r²SCAN": 536.62, "HSE06": 536.59, "PBEsol": 536.6}, "shifts": [{"from": "the substrate's own line", "eV": {"r²SCAN": -0.23, "HSE06": -0.21, "PBEsol": -0.26}, "initial-state_part_in_r²SCAN_eV": -0.59, "final-state_part_in_r²SCAN_eV": 0.36}], "in_r²SCAN": {"bader_charge_without_and_with_the_hole_e": [-1.49, -0.88], "correction_for_the_hole's_images_already_included_eV": 2.01}}], "agreement_of_the_functionals": {"shifts_whose_sign_they_agree_on": 3, "shifts_whose_sign_they_disagree_on": 0, "their_mean_span": "0.05 eV, or 5% of the shifts' mean size"}, "clean_face's_top_atoms'_binding_energies_in_r²SCAN_eV": ["C bonded to 3 H and O, 0.0 Å deep: 291.12", "O bonded to C and Si, 0.8 Å deep: 537.05", "O bonded to 2 Si, 2.3 Å deep: 537.03", "O bonded to C and Si, 1.3 Å deep: 537.11", "O bonded to 2 Si, 2.7 Å deep: 536.99"], "structure": {"about": "In Å, with z along the outward normal. The atoms with lines are numbered, and the rest of the species and the slab's nearest atoms follow.", "cell_ang": [[12.857, 0.0, 0.0], [-2.052, 12.692, 0.0], [0.0, 0.0, 21.0]], "atoms": ["O1 0.00 0.00 0.00", "C2 -0.81 -1.08 0.46", "O3 -1.67 1.56 -1.43", "H 0.64 -0.36 -0.64", "H -1.02 1.09 -0.86", "H -1.46 -0.69 1.24", "H -0.20 -1.88 0.88", "H -1.43 -1.49 -0.35", "Si -1.75 1.05 -2.96", "O 1.95 -1.56 -1.47", "H -0.87 3.71 -0.55", "H 2.39 -1.67 0.52", "O -0.85 -0.30 -3.12", "O -1.18 2.17 -3.98", "O -3.26 0.67 -3.40", "C 2.50 -2.29 -0.36", "H 3.15 0.71 -0.59", "O 1.81 2.25 -1.03", "H 2.34 1.49 0.79", "C 2.80 1.66 -0.18", "H 1.95 -3.23 -0.22", "Si 1.94 -2.13 -3.00", "H -4.14 3.49 -0.48", "H -1.64 -4.21 -0.28", "C -0.96 4.75 -0.22", "Si -0.44 3.60 -4.00", "O -2.01 -2.60 -2.50", "O 0.44 -2.53 -3.45"]}, "run_times": ["the ground state of a slab in VASP, in PBEsol and then r²SCAN and then HSE06, with its answer to a field (139 atoms): 1,799 s on 16 vCPUs (AMD EPYC).", "a core hole of a slab in VASP, in PBEsol and then r²SCAN and then HSE06, 3 runs (139 atoms): 705 to 1,578 s each on 16 vCPUs (AMD EPYC, Intel Xeon)."]}